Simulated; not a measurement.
{"material": "amorphous Si₆₁Al₁₅Mg₁₃B₁₁ oxynitride with 61% N", "nominal_atomic_percent": {"Al": 6.43, "B": 4.71, "Mg": 5.57, "N": 34.86, "O": 22.29, "Si": 26.14}, "how_its_cells_were_made": "The learned potential PET-MAD-S 1.6 cooled 6 melts of about 100 atoms (starting temperature 3800 to 4400 K) at 100 to 120 K/ps, with its pressure corrected to DFT's, to 45% of their starting temperature, and then to 300 K in a few ps. VASP, in r²SCAN+rVV10 without spin, then relaxed each glass's atoms and volume at 0 K. Springs kept the hot anions from pairing. So fast a quench leaves more disorder than a real glass has, and the composition may really crystallise or unmix.", "caution": "Some of these results are doubtful; see the notes after them.", "cell": "Number 3 of 6. One cell's values scatter about the glass's.", "atoms_in_the_cell": {"Al": 6, "B": 4, "Mg": 6, "N": 34, "O": 22, "Si": 26}, "structure": {"method": "A learned potential's quench, last relaxed in r²SCAN+rVV10 by our DFT code.", "cubic_cell_side_angstrom": 10.392, "positions_angstrom": {"Al": [[8.69, 2.38, 9.74], [4.2, 3.24, 8.43], [10.0, 1.69, 5.17], [7.5, 2.37, 2.36], [3.52, 0.73, 9.27], [2.5, 9.76, 1.74]], "B": [[9.53, 8.32, 6.73], [7.48, 1.21, 6.34], [3.08, 0.58, 4.19], [4.66, 8.63, 8.46]], "Mg": [[3.31, 4.03, 1.22], [2.03, 8.81, 7.52], [1.42, 3.87, 7.06], [6.58, 8.65, 5.95], [10.38, 4.72, 1.49], [4.28, 8.26, 3.47]], "N": [[6.36, 1.0, 2.93], [4.12, 8.56, 7.16], [3.68, 10.29, 3.04], [2.21, 4.38, 5.05], [2.12, 0.09, 5.14], [8.29, 8.03, 7.12], [7.33, 4.68, 5.96], [0.02, 5.44, 3.43], [3.27, 2.57, 6.78], [0.7, 0.37, 1.92], [10.09, 9.19, 10.11], [0.33, 8.48, 3.39], [0.92, 4.28, 8.97], [7.8, 0.63, 9.53], [6.48, 8.61, 3.64], [8.35, 2.1, 5.85], [3.73, 1.89, 4.19], [1.36, 3.17, 1.26], [5.23, 1.78, 9.16], [4.7, 4.4, 4.72], [7.43, 8.28, 9.84], [1.79, 7.67, 9.13], [0.37, 8.65, 6.33], [3.48, 7.02, 4.94], [2.42, 10.34, 0.07], [0.66, 6.76, 1.21], [9.56, 6.51, 9.18], [6.63, 0.36, 6.9], [8.37, 9.81, 1.77], [4.67, 7.62, 9.5], [8.69, 3.65, 8.19], [0.09, 1.61, 9.79], [9.77, 0.12, 4.36], [3.04, 5.48, 2.62]], "O": [[5.77, 9.4, 1.15], [2.99, 8.06, 1.87], [2.5, 0.28, 7.85], [7.07, 5.98, 8.5], [5.1, 9.87, 8.92], [6.12, 6.91, 1.46], [4.52, 2.3, 1.53], [9.2, 2.22, 2.08], [6.49, 6.05, 3.85], [5.3, 4.23, 7.57], [9.17, 4.09, 0.16], [10.06, 4.12, 5.83], [8.58, 7.06, 2.46], [0.48, 2.68, 3.85], [4.71, 4.04, 10.15], [7.04, 2.73, 0.66], [5.7, 6.66, 6.46], [2.96, 5.83, 0.16], [0.73, 1.86, 6.53], [7.11, 3.59, 3.48], [3.35, 6.03, 7.69], [2.77, 2.48, 9.39]], "Si": [[9.8, 9.89, 2.77], [0.36, 7.53, 9.97], [6.76, 9.83, 2.45], [4.71, 1.33, 2.88], [0.6, 4.32, 4.44], [3.59, 3.23, 5.24], [2.21, 1.19, 6.57], [3.17, 6.74, 9.21], [5.92, 8.0, 0.26], [6.35, 5.33, 7.21], [8.56, 3.68, 6.53], [1.23, 2.9, 9.9], [6.41, 4.58, 4.49], [6.35, 0.56, 8.61], [8.09, 7.22, 8.65], [7.0, 7.15, 2.84], [0.63, 9.42, 4.85], [5.5, 2.71, 0.19], [0.74, 0.18, 0.02], [8.4, 9.63, 10.37], [3.36, 5.49, 4.24], [2.41, 6.58, 1.54], [9.67, 4.75, 9.12], [0.42, 2.1, 2.18], [10.19, 6.96, 2.77], [4.07, 7.01, 6.51]]}}, "density": {"method": "The volume that VASP's r²SCAN+rVV10 gave after the learned potential's quench.", "known_error": "It was 4% from the measured density (root mean square) in 45 oxide glasses and dense films.", "g_per_cm3": 2.83}, "thermal_conductivity": {"method": "Calculated by the harmonic theory of Allen and Feldman, in r²SCAN+rVV10 without spin, by our plane-wave PAW DFT code. That relaxed the cell's atoms again at its volume, to 0.003 eV/Å, and found its force constants by perturbation theory, at 500 eV and Γ. They were interpolated to 4×4×4 wavevectors, with the long-ranged forces of the Born charges. A mode's diffusivity sums its couplings to the others by the heat flux, and we gave that sum's delta function a Gaussian's standard deviation of 1.7 meV, which is four spacings of the lower half of the modes. The modes have Bose–Einstein statistics, and the structure is frozen at every temperature. Anharmonicity, the long free paths of sound waves, any electrons' heat and a film's interfaces are left out.", "known_error": "It usually reads low, and it failed its check on films. For about 55 bulk oxide glasses at room temperature, it gave a median 0.8 of the measured value, and 0.65 to 1.1 for eight in ten. About a quarter of those were measured as diffusivities, which we multiplied by our own heat capacities. For 19 oxide and nitride films the median was 0.8 too, but that range was 0.5 to 1.6, and it predicted the changes between one laboratory's films no better than assuming none. In–Zn and In–Ga–Zn oxides read 0.45 to 0.75, and no oxide of Hf or Zr could be checked. Other temperatures are nearly unchecked, and the cold values can be much lower still, as Si₃N₄'s was at 100 K.", "cautions": ["Some of these results are doubtful; see the notes after them."], "at_300_k_w_per_m_k": 1.21, "along_x_y_and_z_at_300_k_w_per_m_k": [1.19, 1.23, 1.21], "by_temperature_w_per_m_k": {"100 K": 0.479, "150 K": 0.752, "200 K": 0.954, "250 K": 1.1, "300 K": 1.21, "400 K": 1.36, "500 K": 1.44, "600 K": 1.5}, "notes_on_the_results": {"cautions": ["In this cell, halving or doubling the Gaussian changes the value at 100 K by 11%."]}}, "dielectric_response": {"method": "Perturbation theory in r²SCAN+rVV10 by our DFT code, on a shifted 2×2×2 mesh, with the ions' part from the harmonic modes at Γ. One soft mode can dominate that part in a cell.", "known_error": "These weren't themselves checked against measurements. In 356 oxide cells both constants were a median 2% above those of a method in VASP, whose static constant erred by about 25% against measured oxides. That one was 1.6 to 1.8 times too high for five of nine films with much La or Zr, and only 0.4 to 0.6 of the four highest measured constants, those of Nb₂O₅, SrTa₂O₆, LaLuO₃ and a bismuth borate.", "electronic_dielectric_constant": 3.35, "static_dielectric_constant": 7.46, "mean_born_charges_e": {"Al": 2.89, "B": 1.71, "Mg": 2.09, "N": -2.25, "O": -1.95, "Si": 3.18}}, "notes_on_the_results": {"caution": ["In this cell, as last relaxed in r²SCAN+rVV10 by our DFT code, boron has only two neighbours within 2 Å at 2 of 4 sites. The learned potential's fast quench often leaves such atoms, which a real glass needn't have. In r²SCAN+rVV10, cells with them typically have a harmonic mode at 1,800 to 2,100 cm⁻¹, which cells without them lack."]}, "run_times": ["r²SCAN+rVV10 relaxation, perturbation theory with a field and Allen–Feldman sums in our DFT code (98 atoms): 324 s on 16 vCPUs (AMD EPYC)."]}